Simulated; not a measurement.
{"formula": "Mn(PO4)F", "space_group": "P-1", "property": "effective masses", "method": {"name": "r²SCAN+U without spin–orbit coupling or phonons, as the bare bands' conductivity masses, averaged over each edge's carriers at 300 K", "program": "The DFT code and BoltzTraP2 26.3.1"}, "notes": ["A carrier's mass is the harmonic mean over directions.", "The distance to the next band is the least at one k-point, among the states within 0.1 eV of the edge.", "A density-of-states mass is that of one band with both spins which would hold as many carriers.", "The moments are held in their order, which a real crystal may have lost at 300 K. Another order, even of nearly the same energy, can halve or double a heavy mass.", "These masses can depend strongly on the U, and with the same U two codes differed by a quarter in one of our tests. Real carriers in such a crystal may hop as small polarons, which are left out.", "Coordinates of k are in the reciprocal axes of the conventional cell.", "The remaining notes are on the crystal's structure and ground state.", "In our tests on oxides, the gap in r²SCAN with a U missed measured ones by 0.5 eV on average, and was about as often too wide as too narrow.", "r²SCAN+U can choose the wrong magnetic order, or give one to a crystal that really has none."], "caution": "Some of these results are doubtful; see the notes after them.", "structure": {"cell": {"a": 5.014, "b": 5.062, "c": 7.04, "alpha": 109.58, "beta": 106.96, "gamma": 97.06}, "sites": [["Mn", "1a", 0, 0, 0], ["Mn", "1h", 0.5, 0.5, 0.5], ["P", "2i", 0.0599, 0.3805, 0.7364], ["O", "2i", 0.1458, 0.1658, 0.8395], ["O", "2i", 0.1617, 0.6906, 0.9088], ["O", "2i", 0.2051, 0.3467, 0.569], ["O", "2i", 0.2687, 0.7052, 0.3782], ["F", "2i", 0.3537, 0.183, 0.2323]], "relaxed_in": "r²SCAN+U (U = 1.7 eV on Mn)", "starting_structure": "a calculated one from the Materials Project"}, "values": {"electron_mass_mₑ": 1.8, "electron_masses_by_direction_mₑ": {"at 2° from [111]": 0.64, "at 15° from [10−1]": 13, "at 19° from [1−10]": 27}, "electron_density_of_states_mass_mₑ": 3.2, "effective_density_of_conduction_states_at_300_K_per_cm3": 1.4e+20, "conduction_bottom_at": "zone-boundary point k = (0.5, −0.5, 0)", "distance_to_the_next_conduction_band_of_its_spin_eV": 1.23, "distance_to_the_conduction_bottom_of_the_other_spin_eV": 1.65, "hole_mass_mₑ": 3.6, "hole_masses_by_direction_mₑ": {"at 25° from the normal to the ac plane": 2.0, "at 8° from [11−1]": 3.8, "at 19° from the normal to the bc plane": 13}, "hole_density_of_states_mass_mₑ": 4.1, "effective_density_of_valence_states_at_300_K_per_cm3": 2.1e+20, "valence_top_at": "near k = (0.27, 0.01, 0.04)", "distance_to_the_next_valence_band_of_its_spin_eV": 0.02, "distance_to_the_valence_top_of_the_other_spin_eV": 0.07}, "ground_state": {"method": "r²SCAN+U", "program": "dft", "energy_above_hull_meV_per_atom": 31, "magnetic_order": "ferromagnetic"}, "notes_on_the_results": {"notes": ["HSE06 puts the valence top at zone-boundary point k = (0.5, 0, 0), so the holes' masses may differ from these.", "The gap of these bands, 0.76 eV, is well under HSE06's, 1.92, but HSE06 can overstate the gaps of such compounds, so either may be the nearer."], "on_the_method": {"known_error": "We have no test on magnets or on bands as narrow as its holes', whose masses depend strongly on the functional and the U, and whose real carriers often hop as small polarons."}}, "run_times": {"this_property": ["r²SCAN+U single point with band energies, 6 runs (14 atoms, 288 k-points, spin-polarised): from 19 s (bands at 1 k-point) to 34 s (bands at 320 k-points) on 16 vCPUs (AMD EPYC), summing to 2.8 min.", "BoltzTraP2, band interpolation and Boltzmann transport (14 atoms, 8 bands, 706 irreducible k-points): 15 s on 4 vCPUs (Intel Xeon).", "Together these used 46 vCPU-minutes."]}}